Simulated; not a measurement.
{"property": "core-level binding energies and their shifts (XPS)", "surface": "amorphous Al₂O₃ with 7.2 OH per nm²", "species": "SiCl2 (silicon dichloride), after a reaction on the surface. It has become Cl2HOSi (with OH from the slab, bonded to the surface's Al). Within the slab 1 Al–O and 1 O–H bonds opened and 1 O–H bond formed.", "structure_from": "r²SCAN+rVV10 in our DFT code relaxed it, after a search with a learned potential. That search was for the whole adsorbate and met this product on the way, so other products may lie lower, and the barrier to it wasn't calculated. In that functional it lies at -2.04 eV from the clean slab and the free adsorbate.", "series": ["Core levels of the products of the adsorption of SiCl2 on hydroxylated amorphous oxides, changing the oxide"], "slab": "The slab was cut from a glass that the learned potential PET-MAD-S 1.6 quenched from the melt, and that r²SCAN+rVV10 relaxed to zero stress. Its lower part is held, and carries three split water molecules. That potential placed the water, and annealed the slab, and r²SCAN+rVV10 then chose among several forms. Here its cell has 36 Al, 61 O, 14 H, Si and 2 Cl in all, on 1.11 nm², which makes 0.90 of the added species per nm². This is one patch of 1.1 nm² of one glass, whose sites differ from each other and from other patches'. The clean face is metastable, as a rearranged form of a slab of 111 atoms lies about 1.0 eV lower in r²SCAN+rVV10.", "definition": "A binding energy is the energy that takes one electron out of that atom's core shell, with the other electrons relaxed and the nuclei held, as in the main line of an X-ray photoelectron spectrum (XPS). It counts from the clean face's vacuum level, with the substrate's own lines held where they are on the clean face, as spectra are aligned in practice. A measured spectrum counts from the sample's Fermi level, and so lies several eV lower, so it's the distances between the lines here, the substrate's included, that compare with one. A shift is this line less the other, so that a positive one is a higher binding energy. Its initial-state part is the change in the depth of the shell's Kohn–Sham level without a hole, and its final-state part is the rest, which is negative where the hole is better screened. Satellites, multiplets and vibrations are left out.", "method": "Plane-wave PAW DFT in VASP 6.6.1, in r²SCAN, HSE06 and PBEsol, all on that one structure, with a cutoff of 450 eV, real-space projectors, Gaussian smearing of 0.05 eV, the Γ point, and the Coulomb kernel cut off across the vacuum. The PAW files are Al_GW, O, H, Si_GW and Cl_GW. Each energy is the difference of two self-consistent total energies, with and without the hole (ΔSCF). The hole is spherical and has no spin, and the rest of the core is frozen. The runs have no spin. The electron leaves the slab. Our own classical correction turns the thin slab, with a hole in every cell, into a thick solid with one hole. It treats the hole as a charge in a layered dielectric (after Komsa and Pasquarello, Phys. Rev. Lett. 110, 095505, 2013), whose permittivity is the slab's own answer to a field in r²SCAN. With a hole the bands' fillings are held, with few or no empty bands, so VASP's warnings of too few bands and of their order are expected. The energy is minimised until a step gains under 3 meV, or for at most 16 steps (twice, if those still gain over 30), in PBEsol from the ground state's orbitals, and then in each other functional from the last one's. That aims at the state which grows out of the ground state, though where the hole pulls an empty level down, electrons can drift into it. Charges are Bader's, from critic2, and count the hole's own. They're only a rough guide to a shift, since a hole makes its atom's basin swell, and the border between two atoms of one element moves easily. So a species' gain of Bader electrons overstates what the hole draws from the slab, most of all where its atom is bonded to the surface. A bond here is a distance within about 0.4 Å of the sum of two covalent radii.", "scale": "The calculation gives only differences, so each functional is made to match one measured line of each element, which no shift depends on: Si 2p3/2 at 107.1 eV in SiH4 gas (our estimate from the 107.3 eV that Ozaki et al., 2016 give for Si 2p, which we take for the doublet's centre); Cl 2p3/2 at 207.39 eV in HCl gas (as given by Beach, 1985); Al 2p3/2 at 72.7 eV from the Fermi level in aluminium (as given by Preobrajenski et al., 2021), with HSE06 made to match r²SCAN on AlCl3 gas instead; O 1s at 539.9 eV in H2O gas (as given by Ozaki et al., 2016). ", "known_errors": "Our lab check was on OH, water and small molecules on oxides, half of them on TiO₂. r²SCAN missed 14 measured shifts between two lines of one element in one sample by 0.30 eV on average, or 11% of their mean size (HSE06 by 0.31 eV and PBEsol by 0.29 eV), and by 1.1 at most, and had the right sign in 14 of the 14 of 0.2 eV or more. It missed 4 distances between lines of unlike elements by 0.34 eV on average, or 0.16% (HSE06 by 0.26 eV and PBEsol by 0.53 eV), and by 0.5 at most. That met our own marks. It had no case like this one, with such a species on this sort of substrate, so these values' errors may be larger. The scale of Al is set in a metallic crystal, and carries over to other materials less well. On such scales r²SCAN's binding energies of gases were off from measurements by -0.1 to +0.1 eV for Sn, -1.2 to -0.3 eV for Ti, -1.1 to -0.3 eV for Cr, +0.3 to +0.4 eV for Fe and +0.2 to +0.9 eV for Co (at most 0.3%), and no other element was tested. A distance between such a line and another element's has that error too, and shifts between like compounds should be surer. On the molecules by which we chose the PAW files, r²SCAN's shifts differed on average from those of all-electron PySCF, whose whole core relaxes, by 0.18 eV for Si (7%; 6 molecules; 0.11 eV in the final-state part alone), 0.09 eV for Cl (3%; 7 molecules; 0.03 eV in the final-state part alone), 0.15 eV for Al (6%; 6 molecules; 0.09 eV in the final-state part alone) and 0.03 eV for O (2%; 8 molecules; 0.05 eV in the final-state part alone). In tests on a few insulators and semiconductors, a line moved by 0.03 eV on average and 0.16 at most with the holes twice as far apart, at the same coverage (21 holes, in PBEsol); by 0.03 eV on average and 0.10 at most with a thicker slab (9 holes, in PBEsol); by 0.01 eV on average and 0.08 at most with a finer k-mesh (15 holes, in PBEsol); by 0.03 eV on average and 0.13 at most with a cutoff of 600 eV and exact projectors (9 holes, in r²SCAN). Between our thin slabs of one compound, the distance of the substrate's own lines from each other varies by up to about 0.4 eV (0.7 in SrTiO₃). No shift of a surface species from a free molecule was checked against measurements, and such a one also has the error of the face's vacuum level. The lines are for this coverage, and include the field of the species in the other cells. In three PBEsol tests outside metals, a quarter of the coverage moved a line by 0.14 to 0.37 eV, or 14 to 27% of the species' change to the vacuum level. A line also depends on its structure: bonds 0.02 Å shorter moved one molecule's Hf 4f by 0.22 eV.", "substrate": {"about": "Its own lines are of a hole on one atom near the clean slab's middle, which is only 5 Å under its outermost atoms, moved by their initial-state shifts to the mean of that element's atoms there.", "binding_energy_eV": {"Al 2p3/2": {"r²SCAN": 79.2, "HSE06": 79.16, "PBEsol": 78.93}, "O 1s": {"r²SCAN": 536.03, "HSE06": 535.99, "PBEsol": 536.04}}, "standard_deviation_of_those_atoms'_levels_in_r²SCAN_eV": {"Al": 0.38, "O": 0.44}, "electronic_permittivity_in_the_slab's_middle_in_r²SCAN": 2.8, "change_of_the_vacuum_level_from_the_clean_face's_in_r²SCAN_eV": 0.51}, "lines": [{"line": "Si 2p3/2", "atom": "Si1", "which_is": "Si in Cl2Si, bonded to 2 Cl, and to O and Al of the surface", "atoms_like_it_with_itself": 1, "bond_lengths_ang": {"Cl": [2.09, 2.12], "surface O": [1.66], "surface Al": [2.48]}, "height_over_the_clean_face's_outermost_heavy_atom_ang": 0.1, "binding_energy_eV": {"r²SCAN": 106.65, "HSE06": 106.76, "PBEsol": 106.55}, "shifts": [{"from": "free SiCl2's Si bonded to 2 Cl", "eV": {"r²SCAN": -2.58, "HSE06": -2.67, "PBEsol": -2.68}, "initial-state_part_in_r²SCAN_eV": -1.21, "final-state_part_in_r²SCAN_eV": -1.37}], "in_r²SCAN": {"bader_charge_without_and_with_the_hole_e": [1.61, 1.53], "species'_gain_of_bader_electrons_with_the_hole": 0.37, "correction_for_the_hole's_images_already_included_eV": 3.02}}, {"line": "Cl 2p3/2", "atom": "Cl2", "which_is": "Cl in Cl2Si, bonded to Si", "atoms_like_it_with_itself": 2, "bond_lengths_ang": {"Si": [2.09]}, "height_over_the_clean_face's_outermost_heavy_atom_ang": 1.0, "binding_energy_eV": {"r²SCAN": 204.23, "HSE06": 204.23, "PBEsol": 204.17}, "shifts": [{"from": "free SiCl2's Cl bonded to Si", "eV": {"r²SCAN": -1.91, "HSE06": -1.87, "PBEsol": -1.98}, "initial-state_part_in_r²SCAN_eV": -1.13, "final-state_part_in_r²SCAN_eV": -0.78}], "in_r²SCAN": {"bader_charge_without_and_with_the_hole_e": [-0.77, 0.01], "species'_gain_of_bader_electrons_with_the_hole": 0.17, "range_of_the_like_atoms'_initial-state_shifts_from_this_one_eV": [0.0, 0.24], "correction_for_the_hole's_images_already_included_eV": 3.1}}, {"line": "Al 2p3/2", "atom": "Al3", "which_is": "surface Al bonded to 4 O, and to Si of the species", "atoms_like_it_with_itself": 1, "bond_lengths_ang": {"O": [1.79, 1.87, 1.92, 1.96], "species Si": [2.48]}, "height_over_the_clean_face's_outermost_heavy_atom_ang": -1.6, "binding_energy_eV": {"r²SCAN": 78.94, "HSE06": 78.94, "PBEsol": 78.75}, "shifts": [{"from": "the substrate's own line", "eV": {"r²SCAN": -0.25, "HSE06": -0.22, "PBEsol": -0.18}, "initial-state_part_in_r²SCAN_eV": -0.04, "final-state_part_in_r²SCAN_eV": -0.21}], "in_r²SCAN": {"bader_charge_without_and_with_the_hole_e": [2.4, 2.25], "correction_for_the_hole's_images_already_included_eV": 2.82}}, {"line": "O 1s", "atom": "O4", "which_is": "surface O bonded to H, and to Si of the species", "atoms_like_it_with_itself": 1, "bond_lengths_ang": {"H": [0.97], "species Si": [1.66]}, "hydrogen_bonds": ["donated to O, 2.11 Å from the H"], "height_over_the_clean_face's_outermost_heavy_atom_ang": -0.9, "binding_energy_eV": {"r²SCAN": 537.01, "HSE06": 536.97, "PBEsol": 536.93}, "shifts": [{"from": "the substrate's own line", "eV": {"r²SCAN": 0.98, "HSE06": 0.98, "PBEsol": 0.89}, "initial-state_part_in_r²SCAN_eV": 0.53, "final-state_part_in_r²SCAN_eV": 0.45}], "in_r²SCAN": {"bader_charge_without_and_with_the_hole_e": [-1.48, -0.89], "correction_for_the_hole's_images_already_included_eV": 2.94}}, {"line": "O 1s", "atom": "O5", "which_is": "surface O bonded to H and 2 Al", "atoms_like_it_with_itself": 1, "bond_lengths_ang": {"H": [1.02], "Al": [1.79, 1.8]}, "hydrogen_bonds": ["donated to O, 1.59 Å from the H"], "height_over_the_clean_face's_outermost_heavy_atom_ang": -2.5, "binding_energy_eV": {"r²SCAN": 537.83, "HSE06": 537.81, "PBEsol": 537.73}, "shifts": [{"from": "the substrate's own line", "eV": {"r²SCAN": 1.79, "HSE06": 1.82, "PBEsol": 1.69}, "initial-state_part_in_r²SCAN_eV": 1.28, "final-state_part_in_r²SCAN_eV": 0.51}], "in_r²SCAN": {"bader_charge_without_and_with_the_hole_e": [-1.56, -0.91], "correction_for_the_hole's_images_already_included_eV": 2.68}}, {"line": "O 1s", "atom": "O6", "which_is": "surface O bonded to 3 Al", "atoms_like_it_with_itself": 1, "bond_lengths_ang": {"Al": [1.78, 1.79, 1.96]}, "hydrogen_bonds": ["accepted from O, 1.59 Å from the H"], "height_over_the_clean_face's_outermost_heavy_atom_ang": -2.9, "binding_energy_eV": {"r²SCAN": 535.82, "HSE06": 535.78, "PBEsol": 535.9}, "shifts": [{"from": "the substrate's own line", "eV": {"r²SCAN": -0.21, "HSE06": -0.21, "PBEsol": -0.14}, "initial-state_part_in_r²SCAN_eV": -0.14, "final-state_part_in_r²SCAN_eV": -0.07}], "in_r²SCAN": {"bader_charge_without_and_with_the_hole_e": [-1.63, -0.94], "correction_for_the_hole's_images_already_included_eV": 2.69}}], "agreement_of_the_functionals": {"shifts_whose_sign_they_agree_on": 6, "shifts_whose_sign_they_disagree_on": 0, "their_mean_span": "0.10 eV, or 7% of the shifts' mean size"}, "clean_face's_top_atoms'_binding_energies_in_r²SCAN_eV": ["O bonded to H and 2 Al, 1.3 Å deep: 537.32", "O bonded to H and 2 Al, 2.4 Å deep: 537.54", "Al bonded to 5 O, 1.4 Å deep: 79.40", "Al bonded to 5 O, 3.2 Å deep: 79.84", "O bonded to H and Al, 0.0 Å deep: 536.31", "O bonded to H and Al, 0.5 Å deep: 537.19", "O bonded to H and 3 Al, 2.9 Å deep: 537.35", "Al bonded to 6 O, 2.8 Å deep: 79.67", "O bonded to 3 Al, 2.8 Å deep: 535.97", "O bonded to 3 Al, 2.8 Å deep: 536.76", "Al bonded to 4 O, 3.0 Å deep: 79.31", "O bonded to 2 Al, 2.5 Å deep: 535.84"], "structure": {"about": "In Å, with z along the outward normal. The atoms with lines are numbered, and the rest of the species and the slab's nearest atoms follow.", "cell_ang": [[10.363, 0.0, 0.0], [-0.074, 10.699, 0.0], [0.0, 0.0, 23.0]], "atoms": ["Si1 0.00 0.00 0.00", "Cl2 1.17 1.41 0.99", "Al3 -1.77 0.63 -1.62", "O4 1.03 -0.88 -0.96", "O5 1.95 1.88 -2.55", "O6 -0.43 1.03 -2.98", "Cl -0.56 -1.35 1.53", "H 1.40 -1.73 -0.63", "H 1.01 1.50 -2.50", "Al -1.31 2.49 -3.52", "Al -0.25 -0.64 -3.63", "Al 1.61 3.57 -3.03", "O -2.36 2.28 -1.97", "Al 2.86 0.69 -3.54", "O -1.67 -1.01 -2.49", "O -3.32 -0.29 -0.94", "H -1.98 -2.92 0.25", "H -3.92 -0.04 -0.23", "O -0.09 3.67 -2.80", "O 3.84 1.74 -4.54", "O 1.65 -0.40 -4.08", "Al -2.90 -1.92 -1.66", "O -1.27 -0.54 -5.15", "H 3.39 -2.46 -1.52", "O 1.84 3.81 -4.77", "O -0.94 2.70 -5.39", "O 2.83 4.76 -2.43", "O 2.24 -3.65 -0.68", "O -3.40 1.26 -4.16", "O 4.42 0.06 -2.86", "O 0.32 -2.32 -3.82"]}, "run_times": ["the ground state of a slab in VASP, in PBEsol and then r²SCAN and then HSE06, with its answer to a field (114 atoms): 961 s on 16 vCPUs (AMD EPYC).", "a core hole of a slab in VASP, in PBEsol and then r²SCAN and then HSE06, 6 runs (114 atoms): 339 to 447 s each on 16 vCPUs (AMD EPYC, Intel Xeon)."]}